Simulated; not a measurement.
{"material": "monolayer SnSe₂ on Zr(10-10)", "family": "contacts to monolayer semiconductors", "design": {"channel": "SnSe2", "contact": "Zr", "face": "(10-10)"}, "system": "monolayer SnSe₂ on Zr(10-10)", "channel": "SnSe₂", "contact": "Zr", "contact_structure": "hcp", "contact_face": "(10-10)", "method": "One unstrained sheet on a slab of the contact, relaxed in r²SCAN+rVV10 by our DFT code, with 0.1 eV of Gaussian smearing, from a structure that the learned potential PET-MAD had chosen and relaxed. The free sheet's HSE06 band edges, with spin–orbit shifts from r²SCAN in VASP, are placed by the electrostatic potential at the sheet's innermost atoms. The values are the cells' weighted mean.", "check_against_measurements": {"summary": "Against published spectra of 18 monolayers on clean conductors (such as those of Bruix et al.), hole barriers were 0.20 eV off (root mean square, and 0.64 at worst), and the change from one channel to another 0.13 eV off, while three monolayer transistors' electron barriers (Xing et al. and Liu et al.) were 0.16 to 0.63 eV under the calculated ones. The change from one contact to another is much less sure: in those spectra it was 0.23 eV off, no better than predicting no change (0.20), and in devices, mostly of thicker flakes that were calculated as one sheet, it was 0.34 eV off against 0.42, a gain that rests on one laboratory's series, with only 5 of 14 large calculated changes measured at half their size or more. One more measured contact gave no result, as its relaxation didn't settle. A later comparison, with one spectrum each of MoSSe, WSSe, PtTe₂, phosphorene, arsenene and PbI₂ (such as that of Sakano et al.), was worse: their hole barriers were 0.38 eV off (0.73 for phosphorene), and a change of channel 0.41 eV, against 0.73 for predicting none. Beyond those, only the dichalcogenides of Mo and W, PtSe₂, InSe and GaSe were compared. The other properties, the metallic compounds and most of the other contacts weren't.", "properties": {"electron barrier": {"bar": "missed, with an error of 0.23 eV in a change of contact in spectra, against 0.20 for predicting no change, though it met the bar in devices and, over all the spectra, for a change of channel", "least_change_taken_as_resolved": "0.45 eV"}, "hole barrier": {"bar": "missed, with an error of 0.23 eV in a change of contact in spectra, against 0.20 for predicting no change, though it met the bar in devices and, over all the spectra, for a change of channel", "least_change_taken_as_resolved": "0.45 eV"}}, "failed": {"a barrier's change between two contacts, against spectra": "an error in a change of 0.23 eV, against a bar of 0.40 and 0.20 for predicting no change, though it beat that against devices"}}, "limits": "This is an ideal, clean and static contact to an undoped sheet, unlike a metal that is evaporated straight onto one. The free sheet's edges are moved rigidly, which leaves out the contact's screening of the gap and the mixing of their states. Barriers read from transistors can be far lower. Only pure Fe, Co and Ni have spin, and no charge density wave is looked for, though a contact's free top layer can relax into one. The sheet can shift one thin slab's work function by up to about 0.3 eV.", "caution": "Some of these results are doubtful; see the notes after them.", "definitions": "The electron barrier is the sheet's conduction edge less the Fermi level, and the hole barrier the Fermi level less its valence edge. The spacing is between the two facing planes of atoms. The work of separation parts the two without letting either relax.", "free_sheet": {"structure": "1T", "lattice_A": [3.816, 3.816], "ionisation_energy_eV": 6.482, "electron_affinity_eV": 5.047}, "values": {"electron_barrier_eV": 0.186, "hole_barrier_eV": 1.249, "work_function_of_slab_underside_eV": 3.811, "vacuum_level_change_on_adding_sheet_eV": 1.411, "rigid_work_of_separation_J_per_m2": 7.011, "spacing_between_outer_planes_A": 0.953}, "cells": [{"contact_thickness": "6 planes", "contact_strains": [0.0221, -0.0096], "area_A2": 100.9, "weight": 0.5, "values": {"electron_barrier_eV": 0.184, "hole_barrier_eV": 1.251, "work_function_of_slab_underside_eV": 3.787, "vacuum_level_change_on_adding_sheet_eV": 1.436, "rigid_work_of_separation_J_per_m2": 6.982, "spacing_between_outer_planes_A": 0.956}, "largest_force_eV_per_A": 0.024, "structure_from_learned_potential": {"cell_A": [[0.0, 6.61, 0.0], [-15.265, 0.0, 0.0], [0.0, 0.0, 26.507]], "symbols": ["Sn", "Se", "Se", "Sn", "Se", "Se", "Sn", "Se", "Se", "Sn", "Se", "Se", "Sn", "Se", "Se", "Sn", "Se", "Se", "Sn", "Se", "Se", "Sn", "Se", "Se", "Zr", "Zr", "Zr", "Zr", "Zr", "Zr", "Zr", "Zr", "Zr", "Zr", "Zr", "Zr", "Zr", "Zr", "Zr", "Zr", "Zr", "Zr", "Zr", "Zr", "Zr", "Zr", "Zr", "Zr", "Zr", "Zr", "Zr", "Zr", "Zr", "Zr", "Zr", "Zr", "Zr", "Zr", "Zr", "Zr"], "positions_A": [[-21.417, 4.847, 17.529], [-21.15, 7.068, 19.055], [-19.498, 4.962, 15.087], [-23.234, 8.104, 17.718], [-23.27, 10.334, 19.231], [-21.092, 8.267, 15.176], [-17.358, 4.807, 17.714], [-17.322, 7.026, 19.245], [-16.714, 6.598, 14.576], [-19.189, 8.142, 17.553], [-19.455, 10.383, 19.034], [-16.723, 9.827, 14.539], [-13.867, 4.795, 17.864], [-13.52, 7.057, 19.245], [-12.695, 6.546, 15.103], [-15.436, 8.208, 17.784], [-15.62, 10.261, 19.507], [-12.678, 9.855, 15.103], [-9.908, 4.896, 17.786], [-9.728, 6.953, 19.503], [-8.641, 6.528, 14.538], [-11.467, 8.103, 17.852], [-11.817, 10.352, 19.256], [-8.656, 9.9, 14.573], [-10.745, 4.902, 14.218], [-5.121, 3.296, 13.34], [0.592, 4.899, 14.153], [-10.71, 1.59, 14.144], [-5.146, -0.008, 13.343], [0.638, 1.595, 14.228], [-7.78, 4.922, 12.463], [-2.417, 4.929, 12.601], [-12.709, 6.555, 12.309], [-7.775, 1.628, 12.542], [-2.412, 1.613, 12.498], [-12.701, 3.255, 12.309], [-10.176, 4.957, 10.727], [-5.088, 4.957, 10.727], [0.0, 4.957, 10.727], [-10.176, 1.652, 10.727], [-5.088, 1.652, 10.727], [0.0, 1.652, 10.727], [-7.632, 6.61, 9.638], [-2.544, 6.61, 9.638], [-12.721, 6.61, 9.638], [-7.632, 3.305, 9.638], [-2.544, 3.305, 9.638], [-12.721, 3.305, 9.638], [-10.176, 6.61, 7.955], [-5.088, 6.61, 7.955], [0.0, 6.61, 7.955], [-10.176, 3.305, 7.955], [-5.088, 3.305, 7.955], [0.0, 3.305, 7.955], [-7.632, 1.652, 7.0], [-2.544, 1.652, 7.0], [-12.721, 1.652, 7.0], [-7.632, 4.957, 7.0], [-2.544, 4.957, 7.0], [-12.721, 4.957, 7.0]]}, "structure_after_dft": {"cell_A": [[0.0, 6.61, 0.0], [-15.265, 0.0, 0.0], [0.0, 0.0, 26.507]], "symbols": ["Sn", "Se", "Se", "Sn", "Se", "Se", "Sn", "Se", "Se", "Sn", "Se", "Se", "Sn", "Se", "Se", "Sn", "Se", "Se", "Sn", "Se", "Se", "Sn", "Se", "Se", "Zr", "Zr", "Zr", "Zr", "Zr", "Zr", "Zr", "Zr", "Zr", "Zr", "Zr", "Zr", "Zr", "Zr", "Zr", "Zr", "Zr", "Zr", "Zr", "Zr", "Zr", "Zr", "Zr", "Zr", "Zr", "Zr", "Zr", "Zr", "Zr", "Zr", "Zr", "Zr", "Zr", "Zr", "Zr", "Zr"], "positions_A": [[-21.425, 4.824, 17.543], [-21.123, 7.055, 19.053], [-19.555, 4.959, 15.083], [-23.223, 8.104, 17.715], [-23.289, 10.329, 19.254], [-21.05, 8.267, 15.128], [-17.354, 4.799, 17.706], [-17.278, 7.02, 19.248], [-16.726, 6.603, 14.564], [-19.153, 8.122, 17.536], [-19.452, 10.355, 19.044], [-16.745, 9.827, 14.542], [-13.887, 4.807, 17.835], [-13.467, 7.057, 19.236], [-12.704, 6.54, 15.108], [-15.398, 8.2, 17.779], [-15.608, 10.243, 19.504], [-12.673, 9.865, 15.108], [-9.908, 4.901, 17.781], [-9.716, 6.948, 19.507], [-8.636, 6.528, 14.527], [-11.423, 8.112, 17.821], [-11.836, 10.353, 19.235], [-8.654, 9.904, 14.549], [-10.764, 4.906, 14.178], [-5.085, 3.297, 13.263], [0.598, 4.895, 14.122], [-10.734, 1.589, 14.141], [-5.101, -0.004, 13.268], [0.652, 1.602, 14.244], [-7.799, 4.925, 12.467], [-2.391, 4.932, 12.612], [-12.715, 6.551, 12.309], [-7.785, 1.628, 12.567], [-2.381, 1.618, 12.496], [-12.713, 3.247, 12.309], [-10.176, 4.957, 10.721], [-5.088, 4.957, 10.721], [0.0, 4.957, 10.721], [-10.176, 1.652, 10.721], [-5.088, 1.652, 10.721], [0.0, 1.652, 10.721], [-7.632, 6.61, 9.697], [-2.544, 6.61, 9.697], [-12.721, 6.61, 9.697], [-7.632, 3.305, 9.697], [-2.544, 3.305, 9.697], [-12.721, 3.305, 9.697], [-10.176, 6.61, 7.941], [-5.088, 6.61, 7.941], [0.0, 6.61, 7.941], [-10.176, 3.305, 7.941], [-5.088, 3.305, 7.941], [0.0, 3.305, 7.941], [-7.632, 1.652, 7.022], [-2.544, 1.652, 7.022], [-12.721, 1.652, 7.022], [-7.632, 4.957, 7.022], [-2.544, 4.957, 7.022], [-12.721, 4.957, 7.022]]}}, {"contact_thickness": "8 planes", "contact_strains": [0.0221, -0.0096], "area_A2": 100.9, "weight": 0.5, "values": {"electron_barrier_eV": 0.187, "hole_barrier_eV": 1.248, "work_function_of_slab_underside_eV": 3.836, "vacuum_level_change_on_adding_sheet_eV": 1.387, "rigid_work_of_separation_J_per_m2": 7.041, "spacing_between_outer_planes_A": 0.949}, "largest_force_eV_per_A": 0.016, "structure_from_learned_potential": {"cell_A": [[0.0, 6.61, 0.0], [-15.265, 0.0, 0.0], [0.0, 0.0, 29.236]], "symbols": ["Sn", "Se", "Se", "Sn", "Se", "Se", "Sn", "Se", "Se", "Sn", "Se", "Se", "Sn", "Se", "Se", "Sn", "Se", "Se", "Sn", "Se", "Se", "Sn", "Se", "Se", "Zr", "Zr", "Zr", "Zr", "Zr", "Zr", "Zr", "Zr", "Zr", "Zr", "Zr", "Zr", "Zr", "Zr", "Zr", "Zr", "Zr", "Zr", "Zr", "Zr", "Zr", "Zr", "Zr", "Zr", "Zr", "Zr", "Zr", "Zr", "Zr", "Zr", "Zr", "Zr", "Zr", "Zr", "Zr", "Zr", "Zr", "Zr", "Zr", "Zr", "Zr", "Zr", "Zr", "Zr", "Zr", "Zr", "Zr", "Zr"], "positions_A": [[-17.415, 4.794, 20.451], [-17.347, 7.037, 21.946], [-16.746, 6.605, 17.322], [-19.241, 8.166, 20.302], [-19.483, 10.388, 21.829], [-16.758, 9.843, 17.279], [-13.922, 4.819, 20.56], [-13.538, 7.08, 21.928], [-12.727, 6.564, 17.851], [-15.466, 8.229, 20.489], [-15.644, 10.272, 22.227], [-12.708, 9.873, 17.848], [-9.929, 4.919, 20.517], [-9.775, 6.978, 22.236], [-8.684, 6.538, 17.301], [-11.477, 8.133, 20.55], [-11.868, 10.378, 21.946], [-8.7, 9.916, 17.337], [-6.183, 4.858, 20.336], [-5.914, 7.089, 21.839], [-4.302, 4.969, 17.873], [-7.988, 8.125, 20.484], [-8.063, 10.35, 22.01], [-5.892, 8.27, 17.86], [-10.781, 4.919, 16.962], [-5.078, 3.304, 16.074], [0.566, 4.916, 16.899], [-10.739, 1.606, 16.899], [-5.092, -0.002, 16.072], [0.604, 1.613, 16.98], [-7.768, 4.929, 15.245], [-2.414, 4.931, 15.327], [-12.727, 6.577, 15.056], [-7.759, 1.636, 15.345], [-2.404, 1.613, 15.237], [-12.719, 3.274, 15.054], [-10.176, 4.957, 13.439], [-5.088, 4.957, 13.439], [0.0, 4.957, 13.439], [-10.176, 1.652, 13.439], [-5.088, 1.652, 13.439], [0.0, 1.652, 13.439], [-7.632, 6.61, 12.406], [-2.544, 6.61, 12.406], [-12.721, 6.61, 12.406], [-7.632, 3.305, 12.406], [-2.544, 3.305, 12.406], [-12.721, 3.305, 12.406], [-10.176, 6.61, 10.592], [-5.088, 6.61, 10.592], [0.0, 6.61, 10.592], [-10.176, 3.305, 10.592], [-5.088, 3.305, 10.592], [0.0, 3.305, 10.592], [-7.632, 1.652, 9.666], [-2.544, 1.652, 9.666], [-12.721, 1.652, 9.666], [-7.632, 4.957, 9.666], [-2.544, 4.957, 9.666], [-12.721, 4.957, 9.666], [-10.176, 1.652, 7.863], [-5.088, 1.652, 7.863], [0.0, 1.652, 7.863], [-10.176, 4.957, 7.863], [-5.088, 4.957, 7.863], [0.0, 4.957, 7.863], [-7.632, 3.305, 7.0], [-2.544, 3.305, 7.0], [-12.721, 3.305, 7.0], [-7.632, 6.61, 7.0], [-2.544, 6.61, 7.0], [-12.721, 6.61, 7.0]]}, "structure_after_dft": {"cell_A": [[0.0, 6.61, 0.0], [-15.265, 0.0, 0.0], [0.0, 0.0, 29.236]], "symbols": ["Sn", "Se", "Se", "Sn", "Se", "Se", "Sn", "Se", "Se", "Sn", "Se", "Se", "Sn", "Se", "Se", "Sn", "Se", "Se", "Sn", "Se", "Se", "Sn", "Se", "Se", "Zr", "Zr", "Zr", "Zr", "Zr", "Zr", "Zr", "Zr", "Zr", "Zr", "Zr", "Zr", "Zr", "Zr", "Zr", "Zr", "Zr", "Zr", "Zr", "Zr", "Zr", "Zr", "Zr", "Zr", "Zr", "Zr", "Zr", "Zr", "Zr", "Zr", "Zr", "Zr", "Zr", "Zr", "Zr", "Zr", "Zr", "Zr", "Zr", "Zr", "Zr", "Zr", "Zr", "Zr", "Zr", "Zr", "Zr", "Zr"], "positions_A": [[-17.387, 4.796, 20.43], [-17.348, 7.025, 21.958], [-16.722, 6.594, 17.302], [-19.204, 8.127, 20.226], [-19.5, 10.358, 21.742], [-16.739, 9.821, 17.278], [-13.909, 4.806, 20.636], [-13.534, 7.057, 22.048], [-12.731, 6.54, 17.879], [-15.429, 8.199, 20.54], [-15.667, 10.242, 22.26], [-12.706, 9.855, 17.878], [-9.969, 4.896, 20.555], [-9.747, 6.946, 22.272], [-8.703, 6.517, 17.28], [-11.493, 8.113, 20.631], [-11.87, 10.355, 22.054], [-8.719, 9.9, 17.302], [-6.214, 4.822, 20.239], [-5.905, 7.054, 21.747], [-4.301, 4.954, 17.795], [-8.022, 8.108, 20.446], [-8.055, 10.332, 21.984], [-5.876, 8.259, 17.793], [-10.818, 4.9, 16.989], [-5.081, 3.294, 15.962], [0.597, 4.89, 16.867], [-10.777, 1.584, 16.885], [-5.09, -0.01, 15.962], [0.646, 1.595, 17.019], [-7.78, 4.915, 15.248], [-2.416, 4.924, 15.376], [-12.724, 6.542, 15.064], [-7.759, 1.62, 15.378], [-2.397, 1.609, 15.248], [-12.719, 3.241, 15.064], [-10.176, 4.957, 13.433], [-5.088, 4.957, 13.433], [0.0, 4.957, 13.433], [-10.176, 1.652, 13.433], [-5.088, 1.652, 13.433], [0.0, 1.652, 13.433], [-7.632, 6.61, 12.43], [-2.544, 6.61, 12.43], [-12.721, 6.61, 12.43], [-7.632, 3.305, 12.43], [-2.544, 3.305, 12.43], [-12.721, 3.305, 12.43], [-10.176, 6.61, 10.618], [-5.088, 6.61, 10.618], [0.0, 6.61, 10.618], [-10.176, 3.305, 10.618], [-5.088, 3.305, 10.618], [0.0, 3.305, 10.618], [-7.632, 1.652, 9.657], [-2.544, 1.652, 9.657], [-12.721, 1.652, 9.657], [-7.632, 4.957, 9.657], [-2.544, 4.957, 9.657], [-12.721, 4.957, 9.657], [-10.176, 1.652, 7.874], [-5.088, 1.652, 7.874], [0.0, 1.652, 7.874], [-10.176, 4.957, 7.874], [-5.088, 4.957, 7.874], [0.0, 4.957, 7.874], [-7.632, 3.305, 6.986], [-2.544, 3.305, 6.986], [-12.721, 3.305, 6.986], [-7.632, 6.61, 6.986], [-2.544, 6.61, 6.986], [-12.721, 6.61, 6.986]]}}], "notes_on_the_results": {"notes": ["in the first cell, the contact's top atoms have rearranged, by up to 1.23 Å over the learned potential's relaxation and DFT's, while the slab's underside was held flat, so the barriers and the step in the vacuum level include any change that this makes in the contact", "in the first cell, the learned potential slid the contact's top layer out of its crystal's stacking, and DFT left it 1.1 Å out without trying the crystal's own, so the barriers and the step in the vacuum level include any change that this makes in the contact", "in the first cell, the atoms of the sheet's lowest plane lie from 0.66 to 1.26 Å over the contact's top plane, and the barriers are means over places that differ by up to 0.18 eV", "in the second cell, the contact's top atoms have rearranged, by up to 1.25 Å over the learned potential's relaxation and DFT's, while the slab's underside was held flat, so the barriers and the step in the vacuum level include any change that this makes in the contact", "in the second cell, the learned potential slid the contact's top layer out of its crystal's stacking, and DFT left it 1.1 Å out without trying the crystal's own, so the barriers and the step in the vacuum level include any change that this makes in the contact", "in the second cell, the atoms of the sheet's lowest plane lie from 0.66 to 1.26 Å over the contact's top plane, and the barriers are means over places that differ by up to 0.17 eV", "in the slab's own method the sheet's conduction edge lies at +0.00 eV from the Fermi level, so with 0.1 eV of smearing electrons enter that band and hold the Fermi level there; the electron barrier uses HSE06's edge with its spin–orbit shift, which lies at +0.19 eV from that one", "a bond in the sheet has changed by over 10%, so the barriers only say where the free sheet's edges would lie"]}, "run_times": ["starting structure from the learned potential PET-MAD, 2 runs (60 to 72 atoms): 72 to 78 s each on 16 vCPUs (AMD EPYC).", "r²SCAN+rVV10 relaxation in our DFT code, 2 runs (60 to 72 atoms): 571 to 815 s each on 16 vCPUs (AMD EPYC).", "r²SCAN+rVV10 single point in our DFT code (60 atoms): 182 s on 16 vCPUs (Intel Xeon).", "r²SCAN+rVV10 single points on the whole and its two parts in our DFT code, 2 runs (60 to 72 atoms): 318 to 431 s each on 16 vCPUs (AMD EPYC, Intel Xeon).", "r²SCAN+rVV10 single point in our DFT code (72 atoms): 88 s on 60 vCPUs (AMD EPYC)."]}